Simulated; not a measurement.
{"formula": "RuAsS", "space_group": "P2_1/c", "property": "band gap under pressure", "method": {"name": "r²SCAN, from cells of slightly less and more volume with the shape and atoms relaxed, at 0 K", "program": "dft", "known_error": "In our tests of r²SCAN on nine mostly stiff crystals without moments, the gap's dE/d ln V was on average 1.0 eV from the measured one and its dE/dP 7 meV per GPa, though a soft crystal's error per GPa can be many times that."}, "values": {"gap_slope_with_pressure_meV_per_GPa": 6.2, "gap_slope_with_log_volume_eV": -1.03, "least_direct_gap_slope_with_log_volume_eV": -1.83, "hydrostatic_bulk_modulus_GPa": 165}, "structure": {"cell": {"a": 5.924, "b": 5.91, "c": 5.97, "beta": 111.15}, "sites": [["Ru", "4e", 0.216, 0.0052, 0.2036], ["As", "4e", 0.35, 0.6259, 0.1283], ["S", "4e", 0.1573, 0.126, 0.815]], "relaxed_in": "r²SCAN", "starting_structure": "a calculated one from the Materials Project"}, "ground_state": {"method": "r²SCAN", "program": "dft", "energy_above_hull_meV_per_atom": 0, "band_gap_eV": 1.02, "magnetic_order": "none"}, "notes_on_the_results": {"notes": ["With 2% less and more volume (steps of 0.02 in ln V), and the shape and atoms relaxed, the pressure changes by +3.47 and −3.15 GPa, which is a bulk modulus of 165 GPa. Each 1% of volume changes a by 0.34%, b by 0.30% and c by 0.33%, and the angles too.", "The r²SCAN gap changes by +21 meV when squeezed and by −20 meV when stretched, so dE/d ln V is −1.03 eV and dE/dP is 6.2 meV per GPa.", "The least direct gap changes by +37 meV when squeezed and by −36 meV when stretched, so its dE/d ln V is −1.83 eV and its dE/dP is 11.0 meV per GPa.", "The remaining notes are on the crystal's structure and ground state.", "At its size, the gap in r²SCAN is typically 20 to 40% too narrow, by our tests, and can be under half the real one."]}, "run_times": {"this_property": ["r²SCAN relaxation in a fixed cell, 7 runs (12 atoms, 192 k-points): from 15 s to 33 s (both of those: 3 steps) on 16 vCPUs, summing to 2.4 min.", "r²SCAN single point with band energies, 3 runs (12 atoms, 48 k-points, bands at 56 k-points): 16 s each on 4 vCPUs (AMD EPYC), summing to 48 s.", "Together these used 42 vCPU-minutes."]}}